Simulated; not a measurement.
{"formula": "GaSb", "space_group": "F-43m", "property": "point defect", "of": {"defect": "interstitial Ni"}, "method": {"name": "r²SCAN+rVV10 supercell at one k-point, searched from several starting structures in PBEsol, corrected for its size, and set against HSE06's band edges, with the energies of the states that are stable or nearly so from a larger supercell of 128 atoms", "program": "VASP 6.6.1, with our DFT code for the band edges and the permittivity, and pydefect 0.10.1 for the correction", "known_error": "Twenty-nine levels of Ti to Cu, nearly all in tetrahedral semiconductors, were 0.2 eV from measured ones on average, but both in gaps of over 3.5 eV were 0.8 too high; formation energies were 0.5 eV off for Schottky and Frenkel pairs, nearly all in halides, and a like calculation of neutral oxygen vacancies was 0.8 eV off; those tests had no larger supercell. This method failed a later check on impurities in Ge, which was that check's only host with a gap under 1 eV. It missed 7 of 21 measured levels, and we allowed at most a fifth. With each missed one put at a band edge, it was off by 24% of the gap on average, and a guess of mid-gap by 23%. That leaves out 9 more, which it hadn't settled or hadn't been run for."}, "notes": ["Charges from +4 to 0 were calculated, in a supercell of 54 atoms whose images lie 12.9 Å apart. There, at one mean-value k-point, away from Γ, VASP relaxed 28 defect structures with PBEsol, and then, with r²SCAN+rVV10, the best at each charge that the defect held. A relaxation stops, often at its first step in the second functional, once it is predicted to gain under 4 meV more in the first or 8 meV in the second, and that gain is counted. One that runs out of steps may have up to 50 meV left. The size correction (after Kumagai and Oba) uses a static permittivity of 16.2. Across a direct gap of only 0.52 eV that permittivity may be too large, and so the correction too small.", "The remaining notes are on the crystal's structure and ground state.", "Without spin–orbit coupling, a narrow gap in r²SCAN+rVV10 of a compound of Sb, Te, Hg or Tl can be too wide as well as too narrow.", "With spin–orbit coupling a gap in r²SCAN+rVV10 is usually too narrow, so it needn't be nearer the real one than the gap without."], "caution": "Some of these results are doubtful; see the notes after them.", "structure": {"cell": {"a": 6.104}, "sites": [["Ga", "4a", 0, 0, 0], ["Sb", "4c", 0.25, 0.25, 0.25]], "relaxed_in": "r²SCAN+rVV10", "starting_structure": "a calculated one from the Materials Project"}, "values": {"host_band_gap_eV": 0.87, "stable_charges": [0], "further_charges_may_be_stable": true, "transition_levels": [], "formation_energy_with_fermi_level_at_valence_band_top_eV": {"+3": 2.71, "+2": 2.5, "+1": 1.95, "0": 1.88}, "formation_energy_with_fermi_level_in_mid_gap_eV": 1.88, "growth_for_these_energies": {"favours_the_defect": "most", "chemical_potentials_from_elements_at_0_K_eV": {"Ni": -0.53}, "in_equilibrium_with": ["solid Ni₂Ga₃ from the Materials Project", "solid NiSb₂ from the Materials Project"]}}, "ground_state": {"method": "r²SCAN+rVV10", "program": "our DFT code", "energy_above_hull_meV_per_atom": 0, "magnetic_order": "none"}, "notes_on_the_results": {"notes": ["Aligned by the mean electrostatic potential, HSE06's valence-band top lies 0.14 eV below r²SCAN+rVV10's, and its conduction-band bottom 0.23 eV above r²SCAN+rVV10's, whose gap is 0.50 eV with the supercell's settings. These values leave out spin–orbit coupling, which narrows the ground state's gap by 0.22 eV. Unless it is said below, a deep level stays put while those edges move, so its depth changes by that edge's shift.", "With r²SCAN+rVV10, VASP also relaxed the states that are stable or nearly so in a larger supercell, of 128 atoms whose images lie 17.3 Å apart, and corrected them likewise. That changed their energies by +0.02 eV at +1 and +0.03 eV at 0. The results include those changes, while the structures and any other state's energy are the first cell's. Counting from the valence-band top, the first cell alone gave no level in the gap.", "The defect is neutral at every Fermi level, with no level in the gap. No positive state was found to be stable in the gap (though the crossing (+1/0) lies only 0.06 eV inside the valence band).", "At a charge of 0, it has 3 Ga at 2.49 Å and 3 Sb at 2.60 Å.", "At a charge of +2 it or the atoms near it can rearrange, but the best such structure that was found misses being stable by 0.62 eV where it comes nearest: it has 3 Ga at 2.50 to 3.01 Å and 4 Sb at 2.55 to 2.79 Å.", "From its element at 0 K, whatever else that would form, it costs 0.53 eV less.", "Where Ni has a partly filled d or f shell, its levels are less sure, since r²SCAN misplaces such a shell. No run was made at a negative charge, since the search stops where PBEsol shows no level of the defect's own for more electrons, so such a state isn't ruled out. At a charge of +1 the defect misses being stable only because an empty level with a wide orbital is taken to move with the valence-band top. If that level is really the defect's own, the defect may turn positive in the gap after all.", "With the Fermi level at the valence-band top, the formation energy is 3.91 eV at a charge of +4. By these runs that charge is never stable, and in a larger cell the defect may not keep it.", "At a charge of +3 and +1, where it isn't stable, the last carriers may be the band's own, which only so small a cell holds near the defect. Only its likeliest places were calculated, so a lower one may have been missed. Only the nearest neighbours are listed, so longer bonds may be left out.", "The functionals r²SCAN+rVV10, HSE06 and DD-RSH-CAM disagree on whether this defect can turn positive (a donor level): in r²SCAN+rVV10 it is stable at a charge of 0; in HSE06 and DD-RSH-CAM at +1 and 0. A level counts here however deep it is, and needn't dope the crystal. Further charges may be stable in each. No level has a value in two of them. These results aren't independent: each hybrid starts from r²SCAN+rVV10's structures and spins and tries no other charge, and r²SCAN+rVV10 takes HSE06's band edges."]}, "run_times": {"this_property": ["Our DFT code, r²SCAN single point, 2 runs (2 atoms): 3 s (6×6×6 k-mesh) and 4 s (9×9×9 k-mesh) on 4 vCPUs (AMD EPYC).", "Our DFT code, r²SCAN single point with band energies, 3 runs (2 atoms, 7×7×7 k-mesh): from 3 s (bands at 9 k-points) to 5 s (bands at 83 k-points) on 4 vCPUs (AMD EPYC), summing to 12 s.", "Our DFT code, HSE06 single point with band energies (2 atoms, 7×7×7 k-mesh, bands at 3 k-points): 19 s on 16 vCPUs (AMD EPYC).", "Our DFT code, r²SCAN DFPT Γ-point phonons, permittivity and Born charges with their ground state (2 atoms, 9×9×9 k-mesh, further k-points of its own for the field's response): 13 s on 4 vCPUs (AMD EPYC).", "pydefect, finite-size charge corrections, 30 runs: 1 to 3 s each on 4 vCPUs (AMD EPYC), summing to 62 s.", "Its runs, timed or not, include those on the perfect crystal, and any on an element, but not those behind its hull of competing phases."]}}